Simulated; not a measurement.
{"formula": "C34H28CoN4O10", "space_group": "P-1", "property": "electric field gradients and quadrupole couplings", "method": {"name": "r²SCAN+rVV10", "program": "dft", "known_error": "In our tests on 74 crystals, none a known magnet or with a U, 83 quadrupole couplings lay typically 10% from the measured ones, but small ones can be far off, and in four salts with nearly degenerate d orbitals Fe's Mössbauer splittings were mostly 1.6 to 3 times too large."}, "notes": ["The gradients are for atoms at rest. Vzz is the tensor's principal value of largest size. A coupling is the size of eQVzz/h, for the isotope's tabulated quadrupole moment Q (Stone, IAEA, INDC(NDS)-0833, 2021). A site's number counts its element's sites in the structure's order.", "The gradients are those of the magnetic state, whose order, uneven filling of the orbitals or slight distortion can give a site a gradient or an asymmetry that the structure's symmetry forbids. Where it makes a site's atoms differ, the largest is given. An NQR line leaves out the hyperfine field of that order, which would split it.", "Our tests had no ²H, and no ¹⁴N in a molecule. Where water or a CH₃, NH₃ or NH₄ group turns, a measured coupling is an average, and can be far smaller.", "The remaining notes are on the crystal's structure and ground state.", "Without a U, the gap in r²SCAN+rVV10 of a compound with moments on an open d shell can be several times too narrow.", "r²SCAN+rVV10 can choose the wrong magnetic order, or give one to a crystal that really has none."], "caution": "Some of these results are doubtful; see the notes after them.", "structure": {"cell": {"a": 8.815, "b": 9.651, "c": 9.927, "alpha": 93.26, "beta": 115.22, "gamma": 106.4}, "sites": [["N", "2i", 0.0229, 0.152, 0.172], ["N", "2i", 0.3712, 0.8988, 0.6505], ["H", "2i", 0.0105, 0.3159, 0.0474], ["H", "2i", 0.0187, 0.4956, 0.2399], ["H", "2i", 0.0357, 0.0024, 0.3126], ["H", "2i", 0.0521, 0.4031, 0.6187], ["H", "2i", 0.0597, 0.1729, 0.5244], ["H", "2i", 0.135, 0.8553, 0.1849], ["H", "2i", 0.2811, 0.908, 0.1268], ["H", "2i", 0.2381, 0.5435, 0.001], ["H", "2i", 0.2921, 0.958, 0.441], ["H", "2i", 0.3549, 0.7571, 0.3288], ["H", "2i", 0.3535, -0.0045, 0.6955], ["H", "2i", 0.4749, 0.5658, 0.3578], ["H", "2i", 0.4554, 0.8338, 0.8568], ["H", "2i", 0.4759, 0.3738, 0.2362], ["Co", "1a", 0, 0, 0], ["C", "2i", 0.0203, 0.2882, 0.1545], ["C", "2i", 0.0242, 0.3879, 0.2619], ["C", "2i", 0.0238, 0.4396, 0.5116], ["C", "2i", 0.0329, 0.3469, 0.3975], ["C", "2i", 0.0366, 0.1139, 0.3033], ["C", "2i", 0.0455, 0.2076, 0.4189], ["C", "2i", 0.1663, 0.2612, 0.8932], ["C", "2i", 0.3417, 0.8802, 0.5058], ["C", "2i", 0.3367, 0.3848, 0.9371], ["C", "2i", 0.3529, 0.5244, -0.0005], ["C", "2i", 0.3778, 0.7689, 0.4457], ["C", "2i", 0.4441, 0.6726, 0.536], ["C", "2i", 0.4346, 0.8093, 0.7412], ["C", "2i", 0.4808, 0.5566, 0.4685], ["C", "2i", 0.4709, 0.6947, 0.6867], ["C", "2i", 0.4755, 0.2127, 0.8654], ["C", "2i", 0.485, 0.3596, 0.9361], ["O", "2i", 0.0212, 0.2753, 0.8032], ["O", "2i", 0.183, 0.1557, 0.9609], ["O", "2i", 0.2082, 0.9429, 0.1645], ["O", "2i", 0.3378, 0.1425, 0.7424], ["O", "2i", 0.3916, 0.8266, 0.0671]], "relaxed_in": "r²SCAN+rVV10", "starting_structure": "a measured one from the Crystallography Open Database"}, "values": {"sites": {"N1": {"Vzz_1e21_V_per_m2": -7.19, "asymmetry": 0.16, "isotope": "14N", "quadrupole_coupling_size_MHz": 3.55, "highest_NQR_line_MHz": 2.8}, "N2": {"Vzz_1e21_V_per_m2": -2.75, "asymmetry": 0.73, "isotope": "14N", "quadrupole_coupling_size_MHz": 1.36, "highest_NQR_line_MHz": 1.27}, "H1": {"Vzz_1e21_V_per_m2": 2.79, "asymmetry": 0.08, "isotope": "2H", "quadrupole_coupling_size_MHz": 0.193, "highest_NQR_line_MHz": 0.149}, "H2": {"Vzz_1e21_V_per_m2": 2.72, "asymmetry": 0.07, "isotope": "2H", "quadrupole_coupling_size_MHz": 0.188, "highest_NQR_line_MHz": 0.144}, "H3": {"Vzz_1e21_V_per_m2": 2.83, "asymmetry": 0.08, "isotope": "2H", "quadrupole_coupling_size_MHz": 0.195, "highest_NQR_line_MHz": 0.15}, "H4": {"Vzz_1e21_V_per_m2": 2.66, "asymmetry": 0.08, "isotope": "2H", "quadrupole_coupling_size_MHz": 0.184, "highest_NQR_line_MHz": 0.142}, "H5": {"Vzz_1e21_V_per_m2": 2.82, "asymmetry": 0.08, "isotope": "2H", "quadrupole_coupling_size_MHz": 0.195, "highest_NQR_line_MHz": 0.15}, "H6": {"Vzz_1e21_V_per_m2": 2.71, "asymmetry": 0.11, "isotope": "2H", "quadrupole_coupling_size_MHz": 0.188, "highest_NQR_line_MHz": 0.146}, "H7": {"Vzz_1e21_V_per_m2": 3.03, "asymmetry": 0.1, "isotope": "2H", "quadrupole_coupling_size_MHz": 0.209, "highest_NQR_line_MHz": 0.162}, "H8": {"Vzz_1e21_V_per_m2": 2.88, "asymmetry": 0.05, "isotope": "2H", "quadrupole_coupling_size_MHz": 0.199, "highest_NQR_line_MHz": 0.152}, "H9": {"Vzz_1e21_V_per_m2": 2.79, "asymmetry": 0.06, "isotope": "2H", "quadrupole_coupling_size_MHz": 0.193, "highest_NQR_line_MHz": 0.147}, "H10": {"Vzz_1e21_V_per_m2": 2.85, "asymmetry": 0.08, "isotope": "2H", "quadrupole_coupling_size_MHz": 0.197, "highest_NQR_line_MHz": 0.151}, "H11": {"Vzz_1e21_V_per_m2": 1.24, "asymmetry": 0.26, "isotope": "2H", "quadrupole_coupling_size_MHz": 0.085, "highest_NQR_line_MHz": 0.07}, "H12": {"Vzz_1e21_V_per_m2": 2.79, "asymmetry": 0.09, "isotope": "2H", "quadrupole_coupling_size_MHz": 0.193, "highest_NQR_line_MHz": 0.149}, "H13": {"Vzz_1e21_V_per_m2": 2.7, "asymmetry": 0.09, "isotope": "2H", "quadrupole_coupling_size_MHz": 0.187, "highest_NQR_line_MHz": 0.144}, "H14": {"Vzz_1e21_V_per_m2": 2.87, "asymmetry": 0.07, "isotope": "2H", "quadrupole_coupling_size_MHz": 0.198, "highest_NQR_line_MHz": 0.152}, "Co": {"Vzz_1e21_V_per_m2": -13.5, "asymmetry": 0.89, "Vzz_axis": "at 67° to its shortest bond (to O)", "isotope": "59Co", "quadrupole_coupling_size_MHz": 137, "highest_NQR_line_MHz": 26.8}, "C1": {"Vzz_1e21_V_per_m2": 2.96, "asymmetry": 0.77}, "C2": {"Vzz_1e21_V_per_m2": 2.87, "asymmetry": 0.09}, "C3": {"Vzz_1e21_V_per_m2": 3.17, "asymmetry": 0.41}, "C4": {"Vzz_1e21_V_per_m2": 3.58, "asymmetry": 0.16}, "C5": {"Vzz_1e21_V_per_m2": 3.03, "asymmetry": 0.75}, "C6": {"Vzz_1e21_V_per_m2": 2.88, "asymmetry": 0.11}, "C7": {"Vzz_1e21_V_per_m2": 3.58, "asymmetry": 0.29}, "C8": {"Vzz_1e21_V_per_m2": -3.12, "asymmetry": 0.94}, "C9": {"Vzz_1e21_V_per_m2": 2.76, "asymmetry": 0.16}, "C10": {"Vzz_1e21_V_per_m2": 2.94, "asymmetry": 0.03}, "C11": {"Vzz_1e21_V_per_m2": 2.83, "asymmetry": 0.06}, "C12": {"Vzz_1e21_V_per_m2": 3.74, "asymmetry": 0.18}, "C13": {"Vzz_1e21_V_per_m2": -3.49, "asymmetry": 0.88}, "C14": {"Vzz_1e21_V_per_m2": 2.94, "asymmetry": 0.5}, "C15": {"Vzz_1e21_V_per_m2": 2.86, "asymmetry": 0.14}, "C16": {"Vzz_1e21_V_per_m2": 3.57, "asymmetry": 0.18}, "C17": {"Vzz_1e21_V_per_m2": 2.73, "asymmetry": 0.21}, "O1": {"Vzz_1e21_V_per_m2": -12.0, "asymmetry": 0.58, "isotope": "17O", "quadrupole_coupling_size_MHz": 7.44, "highest_NQR_line_MHz": 2.11}, "O2": {"Vzz_1e21_V_per_m2": -11.5, "asymmetry": 0.75, "isotope": "17O", "quadrupole_coupling_size_MHz": 7.1, "highest_NQR_line_MHz": 1.96}, "O3": {"Vzz_1e21_V_per_m2": -10.6, "asymmetry": 0.92, "isotope": "17O", "quadrupole_coupling_size_MHz": 6.54, "highest_NQR_line_MHz": 1.75}, "O4": {"Vzz_1e21_V_per_m2": -11.0, "asymmetry": 0.74, "isotope": "17O", "quadrupole_coupling_size_MHz": 6.83, "highest_NQR_line_MHz": 1.89}, "O5": {"Vzz_1e21_V_per_m2": -13.5, "asymmetry": 0.44, "isotope": "17O", "quadrupole_coupling_size_MHz": 8.34, "highest_NQR_line_MHz": 2.42}}}, "ground_state": {"method": "r²SCAN+rVV10", "program": "dft", "energy_above_hull_meV_per_atom": 194, "magnetic_order": "ferromagnetic", "kind_of_order_is_decided_in_this_method": false}, "notes_on_the_results": {"notes": ["By Löwdin's projections, Co's d orbitals hold 7.24 electrons, and dxy + dx²−y² − (dxz + dyz)/2 − dz² is −0.40, with z along the axis of Vzz. These counts move charge from anions to cations, so they compare only between sites with like neighbours, and to about 0.03 electron. A positive imbalance makes Vzz more positive, but uneven p orbitals, which aren't counted, often outweigh it.", "Where the asymmetry is near 1, Vzz's sign and axis say little.", "The remaining notes are on the crystal's structure and ground state.", "Its volume ends 5% smaller than in the measured structure from which it began. The calculation leaves out thermal and zero-point expansion.", "The magnetic order is undecided, since the lowest states are too close to rank with confidence. The spins lie 8.8 Å or more apart and hardly couple, so they would be paramagnetic at all but the lowest temperatures."]}, "run_times": {"this_property": ["r²SCAN+rVV10 single point with electric field gradients (77 atoms, 72 k-points, spin-polarised): 3.5 min on 16 vCPUs (AMD EPYC).", "r²SCAN+rVV10 single point (77 atoms, 72 k-points, spin-polarised): 4.2 min on 16 vCPUs (AMD EPYC).", "Together these used 2.1 vCPU-hours."]}}